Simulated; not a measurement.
{"formula": "RbK2Au3Sb2", "space_group": "R-3m", "property": "spin–orbit splittings at the band edges", "method": {"name": "r²SCAN with spin–orbit coupling", "program": "dft", "known_error": "In our tests on 11 semiconductors with no atom heavier than tellurium, r²SCAN's split-off energies were typically 5% under the measured ones (in Carrier and Wei, arXiv:cond-mat/0403409), while its gaps are usually too narrow, and its spin splittings have had only one test against measurement (Sakano et al., arXiv:1205.3005)."}, "notes": ["The bands, and so the gap, were made self-consistent with spin–orbit coupling, with no atom moved.", "The crystal has an inversion, which with time reversal keeps every level twofold, so no band's spins are split.", "Coordinates of k are in the reciprocal axes of the conventional cell.", "The remaining notes are on the crystal's structure and ground state.", "Without spin–orbit coupling, a narrow gap in r²SCAN+rVV10 of a compound of Sb, Te, Hg or Tl can be too wide as well as too narrow.", "With spin–orbit coupling a gap in r²SCAN+rVV10 is usually too narrow, so it needn't be nearer the real one than the gap without."], "values": {"r²SCAN_gap_without_the_coupling_eV": 1.17, "r²SCAN_gap_with_the_coupling_eV": 0.9, "valence_top_at": "zone-boundary point k = (0, 0, 1.5)", "conduction_bottom_at": "zone-boundary point k = (0, 0, 1.5)", "valence_spin_splitting_meV": 0, "valence_spin_splitting_coefficient_α_eV_Å": 0, "conduction_spin_splitting_meV": 0, "conduction_spin_splitting_coefficient_α_eV_Å": 0}, "structure": {"cell": {"a": 6.213, "c": 21.608}, "sites": [["Rb", "3a", 0, 0, 0], ["K", "6c", 0, 0, 0.4205], ["Au", "9d", 0.5, 0, 0.5], ["Sb", "6c", 0, 0, 0.2586]], "relaxed_in": "r²SCAN+rVV10", "starting_structure": "a calculated one from the Open Quantum Materials Database"}, "ground_state": {"method": "r²SCAN+rVV10", "program": "dft", "energy_above_hull_meV_per_atom": 0, "magnetic_order": "none"}, "notes_on_the_results": {"notes": ["Without the coupling, the valence edge at the zone-boundary point k = (0, 0.5, 1) has three levels within 500 meV. With it, the second pair of levels there lies 377 meV lower than the first, and the third 606 meV lower. The closest fit to one threefold level has a split-off energy of 273 meV. That doesn't count as a value, since levels so far apart may be unrelated, and fit by chance.", "Without the coupling, the conduction edge isn't a threefold level that lies clear of the other bands, so it gets no split-off energy."]}, "run_times": {"this_property": ["r²SCAN single point, 2 runs (8 atoms): 10 s (50 k-points) and 16 s (196 k-points) on 4 vCPUs (Intel Xeon).", "r²SCAN single point with band energies, 2 runs (8 atoms, 50 k-points): 13 s (bands at 26 k-points) and 30 s (bands at 49 k-points) on 4 vCPUs (Intel Xeon).", "r²SCAN+SOC single point with band energies (8 atoms, 50 k-points, with a search for the band edges over many further k-points): 11 s on 16 vCPUs (Intel Xeon).", "Together these used 7.5 vCPU-minutes."]}}